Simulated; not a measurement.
{"material": "amorphous Ge₁₂Te₈₈", "family": "selector and phase-change alloys", "design": {"base": "Te", "second": "Ge", "second_percent": 12, "third": null, "third_percent": 0, "fourth": null, "fourth_percent": 0}, "nominal_atomic_percent": {"Ge": 12.0, "Te": 88.0}, "method": "One cell of this glass, which learned potentials quenched from the melt and DFT then relaxed. One cell's values scatter about the glass's. The melts were cooled under a load, which was chosen to bring six trial glasses near their measured densities. So fast a quench leaves more disorder than a real glass has, and the composition may really crystallise or unmix. VASP then calculated the cells in r²SCAN+rVV10 at one k-point, without spin. A cell counts as relaxed if no force is over 0.15 eV/Å. A learned potential proposes how the ions follow a strain or a field, and directions in which it slides are pinned. That can leave one cell's modulus a fifth too high. The moduli are Voigt's averages, an upper bound. Neighbours are counted within 0.4 Å of the sum of their covalent radii but not across four-membered rings, and their means are over the atoms. The mean bond length averages each kind of bond's median. The formation energy is from the elements' crystals and molecules, whose runs had their own cutoff and k-meshes, with no correction. The electrons' responses are plain r²SCAN's. The spectrum is of independent electrons on a finer mesh, with the empty bands raised by HSE06's shift. Tauc's line is fitted where α is 100,000 to 400,000 per cm. The index is at 1550 nm, from that spectrum alone. The index leaves out the defects' absorption, below the Tauc gap or under 0.25 eV in r²SCAN. A nearly gapless cell's index can be a fifth from the others'.", "check_against_measurements": {"summary": "Against measurements on chalcogenide films and glasses, this method's mean error, and its root-mean-square error in a change, were: density 3% low and 4% (32 cases, and 1 with no value); Young's modulus 14% low and 20% (32 cases); index 7% high and 11% (18 cases); dielectric constant κ 4% high and 24% (8 cases, and 2 with no value); Tauc gap 22% low and 29% (27 cases). Over amorphous materials of all sorts, they were 1% high and 2% for 50 bond lengths, and 1% high and 13% for 53 coordination numbers. Between like materials the Tauc gap did no better than predicting no change. There were too few cases to judge dielectric constant κ. No formation energy or thermal conductivity was compared.", "properties": {"density": {"bar": "met", "least_change_taken_as_resolved": "10%"}, "Young's modulus": {"bar": "missed, with an error in a change of 20%, against a bar of 13% and 44% for predicting no change", "least_change_taken_as_resolved": "22%"}, "refractive index": {"bar": "missed, with an error in a change of 11%, against a bar of 3.5% and 22% for predicting no change", "least_change_taken_as_resolved": "13%"}, "mean bond length": {"bar": "missed, with an error in a change of 2.7% among films, against a bar of 2% and 22% for predicting no change", "least_change_taken_as_resolved": "4%"}, "mean coordination number": {"bar": "missed, with an error in a change of 13% (15% among films), against a bar of 10% and 69% for predicting no change", "least_change_taken_as_resolved": "17%"}}, "failed": {"Tauc gap, between like materials": "an error in a change of 29%, against a bar of 9% and 24% for predicting no change"}}, "atoms_in_the_cell": {"Ge": 12, "Te": 88}, "density_g_per_cm3": 5.693, "youngs_modulus_gpa": 17.611, "mean_coordination": 2.34, "mean_bond_length_angstrom": 2.771, "formation_energy_ev_per_atom": 0.106, "refractive_index": 4.566, "bulk_modulus_gpa": 17.257, "shear_modulus_gpa": 6.621, "hse06_gap_between_levels_at_gamma_ev": 0.308, "failures": ["It gave no response to a field. Its gap in r²SCAN is under 0.25 eV, which is too narrow for a finite field."], "structure_from_the_learned_potential": {"cubic_cell_side_angstrom": 15.232, "positions_angstrom": {"Ge": [[8.418, 1.891, 9.283], [1.157, 6.778, 3.61], [1.352, 2.897, 4.339], [5.033, 13.262, 12.249], [7.606, 12.61, 14.751], [12.352, 3.902, 2.967], [9.788, 14.329, 7.017], [0.104, 5.026, 10.322], [13.769, 11.289, 11.68], [5.294, 6.836, 3.763], [5.622, 5.031, 13.179], [7.269, 5.297, 10.036]], "Te": [[2.806, 2.301, 12.721], [1.422, 1.37, 9.751], [7.134, 13.764, 7.04], [4.202, 1.078, 2.009], [6.399, 6.545, 1.376], [7.28, 0.144, 2.321], [10.838, 11.333, 14.794], [11.439, 9.945, 2.872], [7.215, 3.585, 3.734], [8.376, 3.472, 0.062], [14.855, 10.62, 14.002], [1.442, 5.165, 5.647], [3.336, 12.239, 1.477], [13.97, 13.46, 14.792], [12.1, 9.377, 11.012], [11.467, 7.971, 6.304], [13.067, 7.473, 2.224], [1.091, 7.889, 10.237], [11.5, 4.689, 9.13], [13.878, 9.641, 8.075], [9.294, 9.025, 1.436], [6.33, 10.324, 14.435], [5.713, 2.819, 14.495], [5.427, 10.5, 1.803], [1.151, 4.504, 12.784], [1.982, 3.852, 8.734], [2.868, 1.386, 5.843], [14.216, 0.827, 8.432], [4.381, 7.302, 7.908], [3.216, 8.379, 3.706], [14.349, 0.813, 2.002], [10.404, 1.543, 7.647], [14.92, 13.075, 2.338], [7.759, 5.257, 7.48], [15.091, 13.745, 6.08], [11.096, 5.347, 0.723], [12.705, 13.659, 11.996], [10.53, 1.921, 3.023], [13.184, 4.309, 14.389], [7.148, 8.245, 4.973], [1.196, 13.958, 11.794], [10.073, 10.396, 5.832], [5.604, 9.923, 6.63], [2.075, 12.107, 6.177], [7.085, 1.185, 5.273], [0.043, 11.55, 9.552], [9.246, 10.787, 8.537], [6.751, 12.063, 4.94], [4.912, 4.379, 10.753], [6.388, 11.465, 10.844], [9.678, 7.339, 8.348], [9.482, 12.834, 12.915], [11.313, 14.051, 4.888], [14.656, 8.616, 4.307], [4.996, 0.041, 10.513], [5.766, 14.391, 14.477], [8.677, 13.002, 1.877], [3.19, 14.6, 3.916], [1.152, 10.603, 2.309], [2.173, 3.095, 1.86], [1.762, 8.234, 7.475], [3.84, 6.177, 14.8], [12.809, 11.9, 6.067], [3.221, 8.672, 13.749], [3.979, 11.053, 9.484], [7.983, 6.216, 13.381], [11.049, 1.44, 12.136], [13.302, 2.798, 10.286], [10.84, 4.579, 5.107], [11.638, 0.811, 0.757], [14.145, 1.869, 4.541], [8.925, 6.597, 2.836], [3.926, 8.011, 10.766], [9.215, 0.967, 14.217], [11.187, 8.752, 13.611], [7.386, 7.746, 11.032], [10.714, 13.04, 9.116], [3.58, 13.568, 8.141], [0.31, 7.8, 13.352], [2.8, 12.048, 12.919], [7.804, 14.788, 10.327], [9.015, 3.619, 11.198], [0.806, 0.346, 14.002], [6.296, 2.523, 7.812], [13.075, 6.381, 12.529], [4.809, 4.502, 4.809], [0.132, 5.665, 1.498], [13.03, 5.031, 6.783]]}}, "structure_relaxed_by_dft": {"cubic_cell_side_angstrom": 15.225, "positions_angstrom": {"Ge": [[8.325, 2.014, 9.338], [1.075, 6.638, 3.751], [1.533, 2.872, 4.401], [5.001, 13.125, 12.386], [7.577, 12.533, 14.918], [12.512, 3.683, 2.952], [9.957, 14.343, 7.161], [0.211, 4.882, 10.101], [13.834, 11.257, 11.641], [5.239, 6.904, 3.785], [5.581, 5.09, 13.078], [7.269, 5.468, 10.016]], "Te": [[2.909, 2.437, 12.602], [0.929, 0.867, 8.79], [7.292, 13.725, 7.326], [4.283, 1.143, 1.975], [6.345, 6.504, 1.405], [7.344, 0.029, 2.486], [10.845, 11.343, 14.886], [11.403, 9.905, 2.928], [7.05, 3.482, 3.804], [8.161, 3.637, 0.182], [14.842, 10.643, 14.025], [1.449, 5.093, 5.824], [3.161, 12.127, 1.523], [14.022, 13.689, 14.603], [12.082, 9.393, 11.098], [11.452, 7.954, 6.364], [13.132, 7.508, 1.907], [1.099, 7.653, 10.038], [11.427, 4.814, 9.27], [14.062, 9.695, 7.948], [9.32, 8.944, 1.412], [6.316, 10.222, 14.7], [5.424, 2.844, 14.345], [5.377, 10.584, 2.041], [0.999, 4.428, 12.67], [2.106, 3.386, 8.771], [3.293, 1.399, 5.706], [13.453, 1.104, 8.052], [4.376, 7.2, 7.789], [3.065, 8.362, 3.768], [14.278, 0.778, 1.946], [10.219, 1.705, 7.526], [14.825, 13.097, 2.359], [7.701, 5.612, 7.464], [0.034, 13.446, 5.5], [11.146, 5.307, 0.754], [12.664, 13.609, 12.0], [10.442, 1.954, 3.066], [13.226, 4.334, 14.411], [7.151, 8.338, 4.892], [1.444, 14.205, 11.564], [10.095, 10.417, 5.834], [5.656, 9.942, 6.652], [2.25, 11.976, 6.141], [7.021, 1.157, 5.508], [0.14, 11.571, 9.511], [9.536, 10.906, 8.636], [6.743, 12.162, 5.139], [4.956, 4.373, 10.582], [6.378, 11.399, 10.924], [9.652, 7.494, 8.441], [9.384, 12.782, 13.025], [11.33, 14.099, 4.903], [14.417, 8.435, 4.271], [4.941, 15.146, 10.607], [5.682, 14.275, 14.635], [8.776, 12.924, 2.011], [3.246, 14.554, 3.811], [0.923, 10.486, 2.127], [2.309, 3.189, 1.918], [1.721, 8.266, 7.354], [3.791, 6.273, 14.653], [12.833, 11.825, 5.888], [3.31, 8.79, 13.604], [4.03, 10.996, 9.526], [8.025, 6.062, 13.5], [10.945, 1.428, 12.114], [12.998, 2.557, 10.373], [11.139, 4.612, 5.108], [11.408, 1.004, 0.623], [14.335, 1.786, 4.521], [8.87, 6.488, 2.837], [3.974, 7.957, 10.585], [8.965, 1.144, 14.384], [11.247, 8.781, 13.726], [7.334, 7.82, 11.167], [11.368, 12.976, 8.986], [3.759, 13.607, 8.187], [0.371, 7.954, 13.392], [2.653, 12.085, 12.916], [7.789, 15.032, 10.643], [8.965, 3.767, 11.21], [0.843, 0.443, 13.858], [6.143, 2.48, 7.939], [13.216, 6.378, 12.514], [4.831, 4.593, 5.028], [0.14, 5.604, 1.54], [13.123, 5.156, 7.034]]}}, "run_times": ["melt and quench on a learned NEP in LAMMPS, and an anneal on PET-MAD-S 1.6, 6 runs (100 atoms): 767 to 1,042 s each on 4 vCPUs (AMD EPYC, Intel Xeon).", "r²SCAN+rVV10 relaxation in VASP, 6 runs (100 atoms): 1,013 to 2,198 s each on 16 vCPUs (AMD EPYC).", "a step, with no result, 4 runs: 94 to 148 s each on 16 vCPUs (AMD EPYC).", "r²SCAN+rVV10 elastic constants in VASP, 6 runs (100 atoms): 1,262 to 2,021 s each on 16 vCPUs (AMD EPYC).", "HSE06 levels in VASP, 4 runs (100 atoms): 174 to 220 s each on 16 vCPUs (AMD EPYC, Intel Xeon).", "r²SCAN optical spectrum in VASP, 4 runs (100 atoms): 424 to 1,210 s each on 16 vCPUs (AMD EPYC, Intel Xeon)."]}